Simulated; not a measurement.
{"property": "the formation energy and dipole of a step, from a vicinal face", "crystal": "fcc Ag", "terrace": "(111)", "step": "the A step (close-packed, with a square microfacet)", "vicinal_face": "(557)", "PBEsol_sizes_ang": {"terraces' width": 14.07, "step's period": 2.87, "step's height": 2.34}, "series": ["The A step (close-packed, with a square microfacet) on Ag(111), by the terraces' width", "The A step (close-packed, with a square microfacet) between (111) terraces, on the (557) faces of fcc crystals, by the crystal"], "method": "Plane-wave PAW DFT in VASP 6.6.1, in r²SCAN+rVV10, PBEsol, RPBE and LDA, with the dataset Ag (made for PBE), a cutoff of 400 eV and 0.3 eV of first-order Methfessel–Paxton smearing, from which the energies are extrapolated to none. In rVV10, b is 11.95. PBEsol relaxed the atoms, keeping their symmetry, until no force passed 0.009 eV/Å, with rough real-space projectors and 17 k-points in the whole zone. Each method's energy is a single point on that structure, stretched to the method's own bulk lattice, on 96 k-points in PBEsol and as dense a mesh in the others. Each slab's energy includes a small correction for the truncation of its Ewald sum. The runs have no spin. There is no spin–orbit, zero-point or thermal term. No reconstruction was tried, though some real faces and edges have one.", "definitions": "A vicinal face is a regular staircase of terraces and steps, each one layer high. The step's energy is the face's energy less that of its terraces, for each period or length of step, so it includes the steps' interaction at this spacing. The terraces' part is read from a straight line through the energies of relaxed flat slabs of 3 to 11 layers, whose single points have 1521 k-points, at as many Ag atoms for the area projected on the terrace. That fit, and the mean that gives the terrace's work function, weight the thicker slabs more. The dipole is the fall in the work function from the flat terrace's, times the face's area for each period of step and the vacuum's permittivity, and is positive with its positive end outward. Each slab was cut from the bulk crystal with a centre of inversion, so that its two faces are alike, and no atom is held. Lengths are in Å, and atoms are listed from the outermost in. Neighbours are those within 3.44 Å as cut. An atom's move and the mean change in its distances to them are from the slab as cut. Its d centre is the mean energy of its filled d states, relative to the Fermi level.", "known_errors": "This method missed our check against 13 measured step energies, some of which are free energies at high temperature. r²SCAN+rVV10's median error was 17% (PBEsol 11%, LDA 14%, RPBE 41%), within our mark of 20%, but only 61% of clearly different pairs came in the right order, where we asked for 80%. Its eight values on Cu, Ag, Pt and Pb were all within 20%, and two on TiN(100) within 31%. On Nb(110) it was five times the measured value, whose surface probably held oxygen. Its dipoles were 28% under the measured one on Cu(111), and 76% under on Pt(111). In PBEsol tests, steps' energies on Cu(111), Cu(100), Ru(0001), Mo(110) and Ir(111) stayed within ±1.5% in slabs 16 to 24 Å thick. Al's were up to 17% higher at 18 Å than at 24 Å with a denser k-mesh and wider smearing, and their dipoles were up to 3.5 times as large, or of the other sign. From 24 to 36 Å, four of Al's then stayed within ±3%, though their dipoles still moved by 10 to 28%. One on Ir(110) varied by ±9% from 18 to 30 Å, one on Pb(100) by ±10% from 18 to 24 Å, and one on Pb(111) by ±13% from 18 to 36 Å. On wide terraces of Cu and Ag, a k-mesh 1.7 times as dense each way moved them by 1 to 3%. Relaxing in each method moved those on Cu, Ru, Mo and TiN(100) by at most 0.5%. None of 13 steps found a lower structure when shaken in a cell twice as long.", "step_energy_meV_per_period": {"r²SCAN+rVV10": 264, "PBEsol": 247, "RPBE": 143, "LDA": 275}, "step_energy_meV_per_ang": {"r²SCAN+rVV10": 91.3, "PBEsol": 86.3, "RPBE": 48.0, "LDA": 97.1}, "agreement": "The methods agree on its sign, and their range is 57% of their mean.", "changes_in_PBEsol's_energy_per_period_in_numerical_checks": {"a slab about 13 Å thick in place of 18": "+1 meV (0%)", "a k-mesh about 1.25 times as coarse each way": "+36 meV (15%)", "the two flat slabs of the nearest thicknesses in place of the line through all": "-1 meV (0%)"}, "vicinal_face's_surface_energy_J_per_m2": {"r²SCAN+rVV10": 1.252, "PBEsol": 1.089, "RPBE": 0.6, "LDA": 1.259}, "vicinal_face's_work_function_eV": {"r²SCAN+rVV10": 4.38, "PBEsol": 4.47, "RPBE": 4.11, "LDA": 4.79}, "step_dipole_debye_per_period": {"r²SCAN+rVV10": 0.1, "PBEsol": 0.1, "RPBE": 0.086, "LDA": 0.099}, "change_in_PBEsol's_dipole_on_the_thinner_slab": "+0.008 debye (8%)", "in_PBEsol": {"missing_neighbours_per_period_beyond_the_terraces'": 2.0, "estimate_from_the_terrace's_energy_and_square_roots_of_neighbour_counts_meV_per_period": 334, "fall_in_the_step's_energy_by_relaxation_meV_per_period": 38, "slab": {"face": "(557)", "atoms": {"Ag": 44}, "thickness_in_the_terrace's_layers": 7.8, "cell_ang": [[2.868, 0.0, 0.0], [1.434, 14.266, 0.0], [0.0, 0.0, 29.5]], "upper_face's_atoms_that_lack_neighbours": ["Ag at 2.15 9.79 23.38; 7 neighbours; moved by +0.00 -0.08 -0.13; bonds -1.6%; d centre -4.04 eV", "Ag at 3.58 7.38 23.07; 9 neighbours; moved by +0.00 -0.04 -0.04; bonds -0.5%; d centre -4.15 eV", "Ag at 2.15 4.97 22.67; 9 neighbours; moved by +0.00 -0.01 -0.03; bonds -0.5%; d centre -4.14 eV", "Ag at 0.72 2.54 22.27; 9 neighbours; moved by +0.00 +0.02 -0.02; bonds -0.4%; d centre -4.15 eV", "Ag at 2.15 0.11 21.89; 9 neighbours; moved by +0.00 +0.03 +0.01; bonds -0.4%; d centre -4.13 eV", "Ag at 2.15 11.94 21.55; 10 neighbours; moved by +0.00 +0.05 +0.08; bonds +0.3%; d centre -4.18 eV"]}}, "terrace's_surface_energy_J_per_m2": {"r²SCAN+rVV10": 1.167, "PBEsol": 1.006, "RPBE": 0.556, "LDA": 1.164}, "terrace's_work_function_eV": {"r²SCAN+rVV10": 4.47, "PBEsol": 4.57, "RPBE": 4.18, "LDA": 4.88}, "bulk_lattices_ang": {"r²SCAN+rVV10": {"a": 4.089}, "PBEsol": {"a": 4.055}, "RPBE": {"a": 4.209}, "LDA": {"a": 4.002}}, "doubts": ["Some of these results are doubtful; see the notes after them."], "notes_on_the_results": {"doubts": ["A numerical check moves PBEsol's 247 meV by 36 meV, so the values may be off by about as much."]}, "run_times": ["r²SCAN+rVV10 fit of a bulk lattice, in VASP (1 atoms): 97 s on 16 vCPUs (Intel Xeon).", "PBEsol fit of a bulk lattice, in VASP (1 atoms): 34 s on 16 vCPUs (AMD EPYC).", "RPBE fit of a bulk lattice, in VASP (1 atoms): 71 s on 16 vCPUs (AMD EPYC).", "LDA fit of a bulk lattice, in VASP (1 atoms): 37 s on 16 vCPUs (AMD EPYC).", "PBEsol relaxation of a slab, in VASP, 2 runs (31 to 44 atoms): 380 to 587 s each on 32 vCPUs (AMD EPYC).", "r²SCAN+rVV10 single point of a slab, in VASP (44 atoms): 2,107 s on 32 vCPUs (AMD EPYC).", "PBEsol relaxation of a slab, in VASP, 9 runs (3 to 11 atoms): 20 to 248 s each on 16 vCPUs (AMD EPYC, Intel Xeon).", "r²SCAN+rVV10 single point of a slab, in VASP, 9 runs (3 to 11 atoms): 156 to 468 s each on 16 vCPUs (AMD EPYC, Intel Xeon).", "PBEsol single point of a slab, in VASP, 3 runs (31 to 44 atoms): 590 to 1,163 s each on 32 vCPUs (AMD EPYC).", "PBEsol single point of a slab, in VASP, 9 runs (3 to 11 atoms): 29 to 213 s each on 16 vCPUs (AMD EPYC, Intel Xeon).", "RPBE single point of a slab, in VASP (44 atoms): 771 s on 32 vCPUs (AMD EPYC).", "RPBE single point of a slab, in VASP, 9 runs (3 to 11 atoms): 25 to 227 s each on 16 vCPUs (AMD EPYC).", "LDA single point of a slab, in VASP (44 atoms): 1,082 s on 32 vCPUs (AMD EPYC).", "LDA single point of a slab, in VASP, 9 runs (3 to 11 atoms): 33 to 247 s each on 16 vCPUs (AMD EPYC, Intel Xeon)."]}